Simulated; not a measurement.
{"formula": "BaAcNpN4", "space_group": "I4mm", "property": "spin–orbit splittings at the band edges", "method": {"name": "r²SCAN with spin–orbit coupling", "program": "dft", "known_error": "In our tests on 11 semiconductors with no atom heavier than tellurium, r²SCAN's split-off energies were typically 5% under the measured ones (in Carrier and Wei, arXiv:cond-mat/0403409), while its gaps are usually too narrow, and its spin splittings have had only one test against measurement (Sakano et al., arXiv:1205.3005)."}, "notes": ["The bands, and so the gap, were made self-consistent with spin–orbit coupling, with no atom moved.", "Coordinates of k are in the reciprocal axes of the conventional cell.", "The remaining notes are on the crystal's structure and ground state.", "The ground state's two gaps alone don't show whether spin–orbit coupling has inverted the bands.", "With spin–orbit coupling a gap in r²SCAN is usually too narrow, unless the bands are inverted, so it needn't be nearer the real one than the gap without."], "caution": "Some of these results are doubtful; see the notes after them.", "values": {"r²SCAN_gap_without_the_coupling_eV": 0.58, "r²SCAN_gap_with_the_coupling_eV": 0.05, "valence_top_at": "near k = (0.06, 0, 1)", "conduction_bottom_at": "near k = (0.48, 0.48, 0.01)", "valence_spin_splitting_meV": 39, "conduction_spin_splitting_meV": 13, "conduction_spin_splitting_coefficient_α_eV_Å": 0.17}, "structure": {"cell": {"a": 4.303, "c": 13.275}, "sites": [["Ba", "2a", 0, 0, 0], ["Ac", "2a", 0, 0, 0.2901], ["Np", "2a", 0, 0, 0.6455], ["N", "2a", 0, 0, 0.4938], ["N", "2a", 0, 0, 0.7982], ["N", "4b", 0, 0.5, 0.156]], "relaxed_in": "r²SCAN", "starting_structure": "a calculated one from the Alexandria database"}, "ground_state": {"method": "r²SCAN", "program": "dft", "energy_above_hull_meV_per_atom": 58, "magnetic_order": "none"}, "notes_on_the_results": {"notes": ["In so narrow a gap the coupling may have inverted the bands, which this calculation doesn't check.", "r²SCAN's gap with the coupling, 0.05 eV, is well under HSE06's with spin–orbit coupling, 0.85, which can make the spin splittings many times too large.", "Without the coupling, neither edge is a threefold level that lies clear of the other bands, so no split-off energy is given.", "Spins at the valence edge: the band's two branches lie 39 meV apart. The edge lies 0.091 Å⁻¹ from the zone-boundary point k = (0, 0, 1), where time reversal makes them meet, and 9.0 meV higher than the band there. At that point another level lies only 4.1 meV away, so no one linear coefficient describes it. In the directions that were tried, a step of 0.004 Å⁻¹ parts the two levels nearest the gap as an α of up to 0.18 eV Å would, which doesn't count.", "Spins at the conduction edge: the band's two branches lie 13 meV apart. The edge lies 0.038 Å⁻¹ from the zone-boundary point k = (0.5, 0.5, 0), where time reversal makes them meet, and 3.2 meV lower than the band there. Near that point they part by 2αk, with a linear coefficient α of 0.17 eV Å across [0 0 1] and next to nothing along it. The spins circle round the point at right angles to k, in Rashba's pattern. Their component along any one axis makes up at most 51% of their squared length, with each direction of k weighted by its splitting squared. Rashba's pattern makes up 100% of the spins' squared length, with the same weights.", "The remaining notes are on the crystal's structure and ground state.", "At its size, the gap in r²SCAN is typically 20 to 40% too narrow, by our tests, and can be under half the real one."]}, "run_times": {"this_property": ["r²SCAN+SOC single point with band energies (7 atoms, 147 k-points, with a search for the band edges over many further k-points): 61 s on 16 vCPUs (Intel Xeon)."]}}